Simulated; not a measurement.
{"formula": "Li2Sn(OH)6", "space_group": "P2_1/c", "property": "Bader charges", "method": {"name": "r²SCAN, with Bader's analysis of the density", "program": "our DFT code", "known_error": "In our tests on over 100 crystals, our DFT code's and VASP's mean charges of an element differed by 0.01 e in the median, and by about 0.3 e at most, in perchlorates, where our DFT code's match a calculation with all the electrons."}, "notes": ["A Bader charge is not an oxidation state: in a salt it's usually smaller, and in an alloy it also counts how the atoms share the space.", "Our own script averages the atoms' charges, and gives any maximum of the density on a bond between two like atoms of a non-metal or metalloid to those atoms.", "The values leave out spin–orbit coupling.", "The remaining notes are on the crystal's structure and ground state.", "The gap in r²SCAN is typically 20 to 30% too narrow, by our tests."], "values": {"mean_charges_e": {"Li": 0.9, "Sn": 2.61, "O": -1.34, "H": 0.61}, "mean_basin_volumes_Å3": {"Li": 3.1, "Sn": 10.0, "O": 16.5, "H": 1.9}}, "structure": {"cell": {"a": 5.147, "b": 5.412, "c": 9.969, "beta": 113.88}, "sites": [["Li", "4e", 0.4434, 0.2438, 0.8447], ["Sn", "2a", 0, 0, 0], ["O", "4e", 0.0884, 0.2409, 0.8649], ["O", "4e", 0.2393, 0.7288, 0.9532], ["O", "4e", 0.387, 0.0911, 0.1645], ["H", "4e", 0.0565, 0.7425, 0.7349], ["H", "4e", 0.1575, 0.5627, 0.9314], ["H", "4e", 0.5003, 0.18, 0.1213]], "relaxed_in": "r²SCAN", "starting_structure": "a measured one from the Crystallography Open Database"}, "ground_state": {"method": "r²SCAN", "program": "our DFT code", "energy_above_hull_meV_per_atom": 0, "magnetic_order": "none"}, "run_times": {"this_property": ["Our DFT code, r²SCAN single point with Bader charges (30 atoms, 168 k-points): 10 s on 16 vCPUs (AMD EPYC)."]}}